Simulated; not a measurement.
{"material": "amorphous As₁₁Sb₁₀Se₇₉", "nominal_atomic_percent": {"As": 11.0, "Sb": 10.0, "Se": 79.0}, "how_its_cells_were_made": "A learned potential (a NEP) cooled 6 melts of about 100 atoms (starting temperature 1200 K) at 0.7 K/ps, under 0.3 GPa, and another, PET-MAD, annealed them. VASP, in r²SCAN+rVV10 without spin, then relaxed each glass's atoms and volume at 0 K. The melts were cooled under a load, which was chosen to bring six trial glasses near their measured densities. So fast a quench leaves more disorder than a real glass has, and the composition may really crystallise or unmix.", "cell": "Number 5 of 5. One cell's values scatter about the glass's.", "atoms_in_the_cell": {"As": 10, "Sb": 10, "Se": 77}, "structure": {"method": "A learned potential's quench, last relaxed in r²SCAN+rVV10 by our DFT code.", "cubic_cell_side_angstrom": 14.286, "positions_angstrom": {"As": [[8.58, 13.69, 3.55], [5.39, 14.25, 8.76], [12.68, 0.43, 3.75], [13.48, 8.95, 12.02], [7.2, 3.5, 9.13], [12.52, 10.08, 4.81], [13.05, 4.18, 1.17], [4.84, 4.31, 3.13], [4.77, 12.87, 2.64], [6.51, 10.46, 6.73]], "Sb": [[8.64, 0.68, 11.21], [10.81, 4.05, 11.98], [11.67, 12.66, 0.95], [8.05, 3.16, 2.65], [9.05, 0.77, 7.25], [9.0, 6.64, 8.15], [1.58, 10.25, 3.04], [8.09, 11.29, 0.62], [6.99, 7.23, 1.15], [11.07, 10.94, 9.97]], "Se": [[5.62, 6.65, 6.76], [1.17, 5.79, 12.15], [0.28, 1.86, 3.24], [6.28, 0.52, 0.04], [5.46, 8.59, 5.5], [5.46, 1.74, 7.09], [4.75, 11.26, 0.81], [2.93, 2.83, 12.64], [12.87, 14.28, 8.03], [3.3, 7.75, 0.22], [9.99, 5.06, 4.78], [6.5, 2.19, 11.02], [11.11, 9.02, 11.75], [10.78, 5.0, 1.42], [13.02, 3.37, 13.24], [7.86, 9.1, 13.61], [11.5, 0.95, 1.7], [10.15, 11.91, 2.97], [8.74, 8.7, 2.5], [5.01, 4.58, 0.68], [13.75, 3.76, 9.56], [5.76, 2.13, 3.42], [6.59, 9.65, 9.01], [0.19, 6.16, 0.94], [11.62, 1.91, 5.33], [7.84, 5.52, 10.23], [12.45, 4.88, 7.99], [8.75, 9.0, 9.64], [5.98, 12.6, 13.46], [0.54, 10.67, 5.36], [2.1, 4.52, 6.81], [2.32, 0.54, 9.82], [2.83, 12.77, 10.95], [1.85, 11.31, 9.44], [9.09, 8.29, 4.83], [8.37, 0.4, 1.28], [0.69, 6.21, 5.9], [4.74, 8.29, 2.04], [9.8, 1.97, 13.15], [13.28, 6.6, 12.37], [9.96, 12.26, 13.34], [12.11, 8.59, 6.68], [3.66, 11.42, 4.19], [11.92, 9.09, 1.27], [1.87, 5.38, 2.43], [4.25, 6.25, 10.29], [1.7, 1.2, 4.97], [9.03, 4.16, 6.72], [0.96, 12.88, 0.12], [2.14, 2.17, 0.46], [6.93, 5.41, 3.6], [0.93, 2.49, 6.79], [12.54, 14.14, 10.33], [3.98, 9.02, 12.66], [5.62, 7.65, 11.67], [12.16, 4.11, 4.67], [8.84, 10.28, 6.03], [1.29, 5.29, 9.84], [13.75, 9.89, 14.25], [0.42, 12.5, 2.39], [4.88, 3.64, 8.34], [3.92, 13.23, 7.11], [2.14, 6.92, 4.18], [12.9, 8.25, 3.25], [2.86, 14.22, 0.41], [11.0, 13.22, 7.07], [3.82, 7.26, 8.26], [7.04, 3.5, 0.18], [10.18, 5.95, 13.66], [11.37, 6.55, 9.29], [6.79, 12.12, 3.79], [13.32, 12.01, 11.0], [1.18, 1.75, 11.43], [3.63, 11.03, 7.88], [10.01, 1.95, 9.4], [12.95, 10.04, 8.35], [7.6, 13.2, 8.39]]}}, "density": {"method": "The volume that VASP's r²SCAN+rVV10 gave after the learned potential's quench.", "known_error": "It was about 4% under the measured density in 32 chalcogenide glasses and films.", "g_per_cm3": 4.58}, "thermal_conductivity": {"method": "Calculated by the harmonic theory of Allen and Feldman, in r²SCAN+rVV10 without spin, by our plane-wave PAW DFT code. That relaxed the cell's atoms again at its volume, to 0.003 eV/Å, and found its force constants by perturbation theory, at 300 eV and Γ. They were interpolated to 4×4×4 wavevectors, with the long-ranged forces of the Born charges. A mode's diffusivity sums its couplings to the others by the heat flux, and we gave that sum's delta function a Gaussian's standard deviation of 0.36 meV, which is four spacings of the lower half of the modes. The modes have Bose–Einstein statistics, and the structure is frozen at every temperature. Anharmonicity, the long free paths of sound waves, any electrons' heat and a film's interfaces are left out.", "known_error": "It usually reads low, and it failed its check on changes. For about 35 chalcogenide glasses and films at room temperature, it gave a median of about 0.75 of the measured value, and 0.6 to 1.15 for eight in ten. Most bulk selenides read about 0.7, as did Ge₂Sb₂Te₅, the best-measured film, while one laboratory's films and two Te-rich glasses mostly read high. It followed the changes among bulk Ge–Ga–Se glasses, but among like tellurides it did worse than assuming none. Other temperatures are unchecked, and many such glasses soften or crystallise below 600 K.", "at_300_k_w_per_m_k": 0.144, "along_x_y_and_z_at_300_k_w_per_m_k": [0.142, 0.149, 0.14], "by_temperature_w_per_m_k": {"100 K": 0.132, "150 K": 0.139, "200 K": 0.142, "250 K": 0.143, "300 K": 0.144, "400 K": 0.144, "500 K": 0.145, "600 K": 0.145}}, "notes_on_the_results": {"remarks": ["One melt gave no relaxation. The relaxation stalled."]}, "run_times": ["r²SCAN+rVV10 relaxation, perturbation theory with a field and Allen–Feldman sums in our DFT code (97 atoms): 1,172 s on 16 vCPUs (AMD EPYC)."]}